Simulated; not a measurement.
{"material": "amorphous SiO₂/largely crystalline HfO₂ with an oxide layer of 75% Ti and 25% Te", "family": "dipole layers between amorphous silica and largely crystalline hafnia", "design": {"dopant": "Ti", "codopant": "Te", "share": 25}, "added_cations_1e14_per_cm2": {"Te": 1.81, "Ti": 5.44}, "method": "Learned potentials made this structure. NEP89 quenched the two films, and PET-MAD relaxed them, and then, with every mass set to 25 u, melted the middle of the stack at 5000 K, held it at 3200 K for 4.5 ps, cooled it to 1400 K in 9 ps and then to 100 K, and relaxed it. r²SCAN at 500 eV (PAW, Γ point, dipole correction) then relaxed it for up to 12 steps, towards 0.12 eV/Å. Atoms tagged 0 stayed where the potentials put them, and those tagged 2 moved as one body. The undoped stacks' and crystalline oxides' values were calculated beforehand in the DFT code, with the same PAW files. A threshold shift is the vacuum step of a blank, which is the same stack with a layer of HfO₂, less this stack's.", "check_against_measurements": "This method missed its check: for six elements, differences between mean shifts were 0.32 V off, where 0.25 was allowed and predicting no change gives 0.44. That supports a large change's direction, and not its size. The other quantities are unchecked. No measured shift was compared for Te. Measured with Ti alone, in other stacks: about +0.25 V for 1 nm of its oxide (Maeng et al., Applied Physics Letters 96, 082905, 2010).", "limits": "There is no silicon channel, gate metal or fixed charge, and the layer was put at the interface by hand. The potentials have no explicit long-range electrostatics. PET-MAD's energies favour large dipoles more than r²SCAN's do, so it probably exaggerates differences between layers. The slab's free faces can set its gap. The melt's height is fixed by an assumed volume for each oxide, which the added thickness mostly repeats.", "note": "This is one small glass. Its step scatters from glass to glass by 0.6 to 1.2 V, depending on the layer, so only the mean of many is a prediction. A state's shares are as the DFT code divides it among the atoms, and another division would give other shares.", "zero_of_the_shifts": "The blank only adds HfO₂ to HfO₂, which should shift nothing, yet its vacuum step lies 0.26 ± 0.05 V from that of the stack with no layer, for an unknown cause. So the zero of these shifts is unsure by about that much, and those from the blank were mostly more negative than the measured ones.", "threshold_shift_of_all_cells_V": {"mean": -0.373, "standard_error": 0.063, "cells": 126, "mean_from_the_stack_with_no_layer": -0.104}, "r2SCAN": {"vacuum_step_hafnia_less_silica_eV": -1.009, "slab_gap_eV": 3.258, "highest_filled_state_shares": {"O": 0.78, "Si": 0.01, "Hf": 0.03, "Te": 0.17, "Ti": 0.02}, "lowest_empty_state_shares": {"O": 0.21, "Si": 0.01, "Hf": 0.03, "Te": 0.0, "Ti": 0.75}, "threshold_shift_V": 0.212, "largest_force_left_eV_per_angstrom": 0.301, "dopants": {"Te": {"effective_coordination_number": 3.87, "oxygen_bond_angstrom": 1.992, "share_of_its_oxygens_on_Si": 0.33, "share_of_its_oxygens_on_Hf": 0.56}, "Ti": {"effective_coordination_number": 3.98, "oxygen_bond_angstrom": 1.846, "share_of_its_oxygens_on_Si": 0.24, "share_of_its_oxygens_on_Hf": 0.62}}, "Si_O_Si_bridges": 42, "oxygens_on_one_Si": 12, "O_O_bonds": 0}, "structure_from_the_learned_potentials": {"cell_angstrom": [10.5, 10.5, 29.0], "elements": "O Si O O Si O O O Si O O O Si Si O O Si O O Si Si Si O O O O O O O Si Si O O Si O Si Si O Si O O O O O O O Si O O Si O Si O Si O Si O O O Si O O O Si O O Si Si O O O O O O Hf O O Hf O Hf O Hf O O Hf O O O O O O Hf O O Hf Hf O O Hf O Hf O O O O O O Hf Hf Hf O Hf O Hf Hf O Hf O O O O Hf O O O Hf Hf O O Hf O O O Hf O O Hf O O O Hf O O O O O Te O O Ti Ti O Ti Ti O Ti O O O O O O Te Ti O O O O", "tags": "111010011110011110000000011011011100110100001000111110100110100100001011222122221211212122112121111122112111112221121122112212211222121112221221111111111111111111111111", "positions_angstrom": [[1.556, 9.916, 11.816], [4.128, 2.838, 15.862], [5.949, 6.159, 9.018], [5.727, 4.44, 7.256], [4.322, 7.305, 11.775], [9.86, 3.636, 5.856], [4.069, 10.345, 7.594], [5.774, 6.645, 12.099], [2.413, 5.284, 12.947], [6.982, 3.974, 9.688], [0.108, 1.003, 13.554], [3.89, 1.062, 5.252], [5.192, 7.603, 6.04], [6.09, 1.346, 10.931], [0.641, 6.246, 10.27], [3.04, 6.077, 9.135], [1.631, 6.905, 9.178], [2.062, 2.992, 5.605], [9.553, 6.292, 6.014], [6.739, 4.906, 8.413], [4.602, 10.347, 6.049], [10.162, 10.208, 6.482], [0.714, 2.523, 7.792], [4.682, 3.587, 5.168], [3.867, 2.398, 7.511], [8.924, 6.332, 15.104], [3.478, 4.09, 12.753], [0.279, 1.008, 5.684], [9.007, 2.346, 9.197], [8.542, 8.691, 9.332], [3.622, 2.554, 5.891], [1.702, 8.607, 9.543], [4.963, 2.043, 11.832], [1.616, 0.467, 13.212], [6.201, 0.14, 6.217], [4.479, 6.776, 8.884], [1.815, 10.242, 10.156], [0.746, 0.994, 10.011], [4.22, 1.172, 8.536], [3.168, 0.552, 9.715], [7.399, 4.626, 5.28], [4.439, 8.884, 5.342], [8.222, 4.952, 7.727], [5.248, 6.187, 5.245], [5.573, 1.484, 9.365], [1.017, 6.368, 7.721], [5.783, 4.693, 5.663], [9.318, 7.638, 8.35], [7.496, 7.917, 10.36], [10.345, 5.388, 11.432], [4.55, 2.404, 14.368], [3.885, 2.542, 12.906], [2.948, 6.462, 11.954], [8.778, 4.847, 6.18], [7.498, 2.114, 11.268], [7.301, 9.563, 6.72], [8.658, 9.953, 5.941], [9.568, 6.597, 12.131], [4.284, 8.476, 12.919], [10.303, 7.266, 7.105], [2.546, 1.668, 12.697], [10.142, 0.188, 8.036], [4.367, 7.405, 7.41], [8.24, 3.204, 10.335], [7.586, 9.566, 8.322], [0.325, 8.695, 6.452], [10.347, 1.604, 8.803], [0.586, 2.57, 6.177], [9.334, 4.209, 10.972], [6.732, 8.081, 6.317], [9.574, 9.316, 10.39], [4.431, 7.812, 10.204], [8.734, 9.441, 21.818], [5.234, 6.718, 22.017], [1.735, 8.192, 23.403], [6.93, 5.391, 20.266], [3.476, 1.796, 23.826], [10.481, 0.356, 22.296], [5.227, 4.189, 21.82], [10.481, 5.605, 22.304], [8.801, 10.24, 18.13], [5.236, 8.192, 23.407], [3.407, 5.502, 20.19], [3.665, 4.367, 16.05], [6.982, 0.354, 22.304], [5.402, 2.452, 16.831], [6.98, 1.794, 23.832], [10.469, 8.703, 16.497], [10.484, 9.487, 23.77], [1.732, 6.718, 22.015], [6.993, 9.62, 20.054], [8.79, 5.114, 19.501], [1.731, 1.468, 22.011], [10.0, 3.257, 19.248], [8.728, 2.941, 23.408], [1.87, 6.69, 19.18], [3.133, 8.184, 19.674], [0.508, 4.604, 16.051], [3.558, 1.264, 18.23], [2.25, 10.047, 17.754], [1.728, 2.94, 23.404], [6.987, 9.488, 23.78], [2.002, 7.029, 17.16], [8.555, 10.456, 15.265], [3.484, 7.048, 23.826], [5.87, 6.777, 15.631], [3.526, 0.179, 20.191], [5.133, 4.422, 19.681], [9.958, 1.441, 18.311], [10.321, 8.419, 12.08], [10.481, 1.793, 23.828], [3.482, 5.605, 22.302], [8.733, 6.718, 22.016], [1.7, 9.776, 19.691], [1.587, 3.583, 19.697], [8.731, 1.471, 22.014], [9.264, 8.3, 15.07], [0.483, 8.171, 19.502], [3.486, 9.49, 23.778], [10.485, 7.046, 23.831], [7.703, 8.338, 16.658], [8.863, 8.937, 19.645], [5.239, 9.439, 21.822], [5.232, 1.467, 22.018], [8.308, 2.126, 17.2], [8.735, 8.192, 23.404], [6.981, 5.603, 22.305], [0.228, 5.527, 20.167], [1.528, 1.658, 18.977], [3.481, 0.354, 22.301], [6.972, 4.236, 23.781], [1.738, 9.439, 21.817], [0.465, 8.36, 13.956], [5.228, 2.942, 23.406], [5.042, 10.42, 18.128], [10.324, 0.123, 20.121], [1.846, 9.072, 16.046], [8.723, 4.191, 21.823], [6.986, 7.044, 23.832], [1.729, 4.189, 21.821], [5.062, 9.154, 19.629], [10.474, 4.236, 23.777], [3.477, 4.239, 23.778], [2.263, 5.87, 14.438], [6.06, 9.593, 15.02], [1.885, 4.782, 18.215], [6.839, 8.555, 12.034], [2.213, 10.29, 14.516], [8.948, 3.22, 14.765], [6.91, 3.243, 17.589], [2.153, 5.389, 16.246], [6.362, 10.281, 11.223], [9.28, 4.72, 15.771], [4.988, 8.162, 14.7], [3.668, 8.317, 15.756], [6.573, 6.678, 17.284], [3.698, 2.968, 19.387], [0.207, 1.402, 16.44], [2.984, 1.886, 16.459], [8.552, 7.044, 19.004], [0.975, 4.754, 12.393], [8.265, 4.815, 17.448], [7.138, 10.18, 16.608], [9.638, 1.531, 15.047], [5.631, 7.637, 18.393], [5.781, 4.983, 17.842], [6.642, 2.966, 19.284], [8.63, 8.922, 12.999]]}, "structure_after_r2SCAN": {"cell_angstrom": [10.5, 10.5, 29.0], "elements": "O Si O O Si O O O Si O O O Si Si O O Si O O Si Si Si O O O O O O O Si Si O O Si O Si Si O Si O O O O O O O Si O O Si O Si O Si O Si O O O Si O O O Si O O Si Si O O O O O O Hf O O Hf O Hf O Hf O O Hf O O O O O O Hf O O Hf Hf O O Hf O Hf O O O O O O Hf Hf Hf O Hf O Hf Hf O Hf O O O O Hf O O O Hf Hf O O Hf O O O Hf O O Hf O O O Hf O O O O O Te O O Ti Ti O Ti Ti O Ti O O O O O O Te Ti O O O O", "tags": "111010011110011110000000011011011100110100001000111110100110100100001011222122221211212122112121111122112111112221121122112212211222121112221221111111111111111111111111", "positions_angstrom": [[1.57, 9.768, 11.716], [4.063, 2.587, 15.671], [5.941, 6.148, 9.018], [5.727, 4.44, 7.256], [4.383, 7.216, 11.757], [9.86, 3.636, 5.856], [4.069, 10.345, 7.594], [5.889, 6.718, 12.192], [2.594, 4.911, 12.603], [6.964, 3.963, 9.666], [0.043, 0.778, 13.36], [3.89, 1.062, 5.252], [5.192, 7.603, 6.04], [6.246, 1.246, 10.81], [0.647, 6.505, 10.339], [3.025, 6.105, 9.112], [1.656, 6.989, 9.128], [2.062, 2.992, 5.605], [9.553, 6.292, 6.014], [6.739, 4.906, 8.413], [4.602, 10.347, 6.049], [10.162, 10.208, 6.482], [0.714, 2.523, 7.792], [4.682, 3.587, 5.168], [3.867, 2.398, 7.511], [8.828, 6.161, 15.092], [3.741, 3.788, 12.444], [0.279, 1.008, 5.684], [8.963, 2.286, 9.164], [8.535, 8.678, 9.34], [3.622, 2.554, 5.891], [1.768, 8.665, 9.37], [5.008, 1.481, 11.802], [1.583, 0.314, 13.099], [6.201, 0.14, 6.217], [4.479, 6.776, 8.884], [1.811, 10.23, 10.104], [0.73, 0.983, 10.017], [4.22, 1.172, 8.536], [3.152, 0.585, 9.691], [7.399, 4.626, 5.28], [4.439, 8.884, 5.342], [8.222, 4.952, 7.727], [5.248, 6.187, 5.245], [5.611, 1.477, 9.3], [1.017, 6.368, 7.721], [5.783, 4.693, 5.663], [9.318, 7.638, 8.35], [7.542, 7.823, 10.352], [10.518, 5.256, 11.313], [4.588, 2.124, 14.224], [3.955, 2.221, 12.753], [3.17, 6.166, 11.768], [8.778, 4.847, 6.18], [7.482, 2.226, 11.288], [7.301, 9.563, 6.72], [8.658, 9.953, 5.941], [9.893, 6.244, 12.378], [4.085, 8.305, 12.906], [10.303, 7.266, 7.105], [2.492, 1.552, 12.612], [10.142, 0.188, 8.036], [4.367, 7.405, 7.41], [8.249, 3.22, 10.279], [7.586, 9.566, 8.322], [0.325, 8.695, 6.452], [10.347, 1.604, 8.803], [0.586, 2.57, 6.177], [9.391, 4.258, 10.744], [6.732, 8.081, 6.317], [9.637, 9.191, 10.409], [4.488, 7.798, 10.21], [8.707, 9.053, 21.462], [5.207, 6.331, 21.661], [1.708, 7.805, 23.047], [6.905, 5.027, 19.917], [3.449, 1.409, 23.471], [10.454, -0.032, 21.941], [5.2, 3.801, 21.464], [10.454, 5.217, 21.948], [8.645, 10.128, 17.9], [5.21, 7.804, 23.052], [3.354, 5.109, 19.83], [3.679, 4.136, 15.798], [6.955, -0.033, 21.948], [5.266, 2.09, 16.695], [6.953, 1.406, 23.476], [10.387, 8.52, 16.44], [10.457, 9.1, 23.414], [1.705, 6.33, 21.659], [6.95, 9.229, 19.72], [8.774, 4.76, 19.18], [1.704, 1.081, 21.655], [9.994, 2.953, 18.912], [8.701, 2.553, 23.052], [1.793, 6.342, 18.822], [3.081, 7.802, 19.299], [0.422, 4.231, 15.747], [3.558, 0.904, 17.887], [2.246, 9.737, 17.417], [1.702, 2.552, 23.048], [6.96, 9.1, 23.424], [1.795, 6.669, 16.792], [8.437, 10.221, 15.006], [3.457, 6.66, 23.471], [5.933, 6.518, 15.466], [3.515, -0.201, 19.82], [5.104, 4.083, 19.333], [9.959, 1.17, 17.976], [10.375, 8.136, 12.001], [10.454, 1.406, 23.472], [3.455, 5.217, 21.946], [8.706, 6.331, 21.66], [1.667, 9.415, 19.328], [1.627, 3.239, 19.358], [8.704, 1.084, 21.659], [9.153, 8.13, 15.044], [0.424, 7.818, 19.167], [3.459, 9.103, 23.422], [10.458, 6.658, 23.475], [7.571, 8.235, 16.582], [8.819, 8.637, 19.233], [5.212, 9.051, 21.466], [5.205, 1.08, 21.662], [8.358, 1.936, 16.743], [8.708, 7.804, 23.049], [6.954, 5.216, 21.949], [0.209, 5.193, 19.818], [1.518, 1.326, 18.657], [3.454, -0.033, 21.945], [6.945, 3.849, 23.426], [1.711, 9.052, 21.461], [0.41, 8.282, 13.924], [5.201, 2.555, 23.05], [5.056, 9.979, 17.749], [10.308, -0.232, 19.765], [1.746, 8.749, 15.717], [8.696, 3.803, 21.468], [6.959, 6.657, 23.476], [1.702, 3.802, 21.465], [5.026, 8.741, 19.306], [10.447, 3.849, 23.422], [3.45, 3.852, 23.422], [2.195, 5.406, 14.078], [5.921, 9.349, 14.869], [1.872, 4.428, 17.853], [6.858, 8.602, 11.944], [2.232, 10.11, 14.361], [8.844, 3.04, 14.396], [6.879, 2.926, 17.274], [2.063, 5.038, 15.929], [6.89, 10.279, 10.864], [9.201, 4.453, 15.49], [4.927, 7.852, 14.58], [3.587, 7.939, 15.635], [6.679, 6.354, 17.095], [3.701, 2.594, 19.087], [0.178, 1.083, 16.107], [2.863, 1.685, 16.218], [8.472, 6.703, 18.6], [1.269, 4.386, 11.8], [8.229, 4.499, 17.183], [6.956, 10.044, 16.386], [9.498, 1.322, 14.818], [5.601, 7.141, 18.235], [5.792, 4.594, 17.505], [6.682, 2.607, 18.958], [8.553, 8.454, 12.869]]}, "run_times": ["melt and quench of 2 cells with the learned potential PET-MAD, 64 runs (168 atoms): 2,744 to 5,994 s each on 4 vCPUs (AMD EPYC, Intel Xeon).", "r²SCAN relaxation, 128 runs (168 atoms): 97 to 1,153 s each on 16 vCPUs (AMD EPYC, Intel Xeon).", "HSE06 single point, 4 runs (168 atoms): 422 to 689 s each on 16 vCPUs (AMD EPYC, Intel Xeon)."]}